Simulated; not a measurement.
{"property": "how strain changes a point defect's energies", "host": "L1₂ Al3Sc", "formula": "Al3Sc", "defect": "Ni on a site of Sc", "symbol": "Ni_Sc", "method": "Plane-wave PAW DFT, in a supercell of 108 sites with 6×6×6 k-points, Methfessel–Paxton smearing of 0.2 eV and the defect's own symmetry, at 0 K and without vibrations, dispersion or spin–orbit coupling. It started on that site and was rattled and relaxed, and no other site was searched. PBEsol relaxed the atoms to 0.005 eV/Å without strain, and to 0.01 at each strain of the series. r²SCAN and RPBE each moved the atoms again, without strain. Each method has its own lattice and elastic constants, and its cutoff's middle is 390 eV in PBEsol, 570 eV in r²SCAN and 390 eV in RPBE. Each relaxed cell was searched for lower electronic states of that symmetry. A strained one starts from the unstrained structure and magnetic order, so another form may come lower under strain. Dipoles come from the stress less the perfect supercell's, averaged over the defect's own symmetry.", "known_error": "On about 4×4×4 k-points the main method (PBEsol, or RPBE in Fe, Co and Ni) missed 63 measured volumes of solutes and vacancies in elemental metals by just over 25% of their mean size on average, with every clear sign right, which narrowly fails a mark that was set beforehand. It was worst in iron and for both vacancies that were checked, whose contractions came out about twice the measured ones. No compound was checked. The series' departures from straight lines depend on the k-mesh, and are unsure.", "definitions": "Strain and stress are positive in tension. The conventional cell's a lies along x and its b in the plane of x and y, and tensors are listed as xx, yy, zz, yz, xz and xy. The elastic dipole is minus the formation energy's slope in the strain, with the atoms' chemical potentials fixed. The relaxation volume is that energy's slope in the pressure, where 1 Å³ is 6.24 meV/GPa. It's the crystal's change of volume at a fixed number of sites. An atom's listed neighbours are only its nearest, and may leave out bonds that are over about a tenth longer. Under biaxial strain the crystal is a film on the named plane with a free face, and under uniaxial stress a bar along the named direction with free sides, both by linear elasticity. Slopes are for the printed orientation under each equivalent plane or direction. The series takes at each sign the one that lowers the energy most, as if the defect could turn.", "notes": [], "host_crystal": {"space_group": "Pm-3m", "a_b_c_Å": {"PBEsol": [4.071, 4.071, 4.071], "r²SCAN": [4.086, 4.086, 4.086], "RPBE": [4.138, 4.138, 4.138]}, "volume_per_atom_Å3": {"PBEsol": 16.87, "r²SCAN": 17.06, "RPBE": 17.71}, "bulk_modulus_GPa": {"PBEsol": 92, "r²SCAN": 94, "RPBE": 83}, "elastic_constants_in_PBEsol_GPa": {"C11": 192, "C12": 42, "C44": 78}}, "structure_in_PBEsol": {"point_group_within_0.04_Å": "4mm", "in_words": "One Ni has 4 Al at 2.40 Å and 4 Al at 2.84 Å, and lies 0.79 Å from a site of Sc, which in the perfect crystal has 12 neighbours at a mean 2.88 Å.", "nearest_atoms_Å": ["Ni 0.00 0.00 0.00", "Al 0.00 1.26 2.04", "Al 2.04 1.26 0.00", "Al 0.00 1.26 -2.04", "Al -2.04 1.26 0.00", "Al 1.93 -0.78 1.93", "Al 1.93 -0.78 -1.93", "Al -1.93 -0.78 1.93", "Al -1.93 -0.78 -1.93"]}, "Bader_charges_and_volumes_in_PBEsol": "Ni -1.90 e and 21.6 Å³; the perfect host's Al -0.36 e and 18.4 Å³; the perfect host's Sc +1.09 e and 12.2 Å³", "elastic_dipole_eV": {"PBEsol": [-4.2, 0.5, -4.2, 0.0, 0.0, 0.0], "r²SCAN": [-4.6, 0.5, -4.6, 0.0, 0.0, 0.0], "RPBE": [-3.8, 0.6, -3.8, 0.0, 0.0, 0.0]}, "relaxation_volume_Å3": {"PBEsol": -4.6, "r²SCAN": -5.0, "RPBE": -4.5}, "slopes_of_the_formation_energy": {"meV_per_%_of_biaxial_strain": {"(0 0 1), (1 0 0)": {"PBEsol": 19, "r²SCAN": 23, "RPBE": 15}, "(0 1 0)": {"PBEsol": 86, "r²SCAN": 95, "RPBE": 79}}, "meV_per_%_of_strain_under_uniaxial_stress": {"[1 0 0], [0 0 1]": {"PBEsol": 35, "r²SCAN": 39, "RPBE": 33}, "[0 1 0]": {"PBEsol": -20, "r²SCAN": -20, "RPBE": -20}}}, "agreement_of_the_methods": "Each of the defect's volumes and slopes has 3 methods. Of the 5 that aren't close to zero, they agree on every sign, and their range is a median 17% of the largest size.", "series_in_PBEsol": {"hydrostatic_pressure": {"volume_change_%": [-1.5, 0.0, 1.5], "pressure_GPa": [1.42, 0.0, -1.33], "defect": {"change_in_formation_energy_meV": [-42, 0, 37], "mean_distance_from_Ni_to_its_4_nearest_Al_Å": [2.404, 2.402, 2.398]}}, "biaxial_strain_on_(0 0 1)_unless_another_is_named": {"strain_%": [-2.0, -1.0, 0.0, 1.0, 2.0], "stress_GPa": [-4.75, -2.26, 0.0, 2.05, 3.88], "volume_change_per_unit_strain": 1.56, "defect": {"plane": ["(0 1 0)", "(0 1 0)", null, "(0 0 1)", "(0 0 1)"], "change_in_formation_energy_meV": [-209, -95, 0, 9, 3], "mean_distance_from_Ni_to_its_4_nearest_Al_Å": [2.393, 2.397, 2.402, 2.397, 2.396]}}, "uniaxial_stress_along_[1 0 0]_unless_another_is_named": {"strain_%": [-1.0, 0.0, 1.0], "stress_GPa": [-1.79, 0.0, 1.74], "volume_change_per_unit_strain": 0.64, "defect": {"direction": ["[1 0 0]", null, "[0 1 0]"], "change_in_formation_energy_meV": [-40, 0, -26], "mean_distance_from_Ni_to_its_4_nearest_Al_Å": [2.4, 2.402, 2.396]}}}, "run_times": ["PBEsol relaxation, in the DFT code (108 atoms): 30 s on 32 vCPUs (AMD EPYC).", "PBEsol relaxation and search for lower states of the perfect supercell, in the DFT code (108 atoms): 32 s on 32 vCPUs (AMD EPYC).", "PBEsol relaxation and search for lower states, in the DFT code (108 atoms): 411 s on 32 vCPUs (Intel Xeon).", "PBEsol relaxations and searches for lower states under strain of the perfect supercell, in the DFT code, 5 runs (108 atoms): 64 to 226 s each on 32 vCPUs (AMD EPYC).", "PBEsol relaxations and searches for lower states under strain, in the DFT code, 3 runs (108 atoms): 289 to 1,239 s each on 32 vCPUs (AMD EPYC, Intel Xeon).", "r²SCAN relaxation and search for lower states of the perfect supercell, in the DFT code (108 atoms): 53 s on 32 vCPUs (AMD EPYC).", "r²SCAN relaxation and search for lower states, in the DFT code (108 atoms): 371 s on 32 vCPUs (Intel Xeon).", "RPBE relaxation and search for lower states of the perfect supercell, in the DFT code (108 atoms): 46 s on 32 vCPUs (AMD EPYC).", "RPBE relaxation and search for lower states, in the DFT code (108 atoms): 332 s on 32 vCPUs (Intel Xeon)."]}